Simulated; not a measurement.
{"material": "Hf0.5Zr0.5O2 with Ca on 3.12% of the cation sites and compensating vacancies on 1.56% of the O sites, as a (001) film at -3% biaxial strain", "series": ["Hf0.5Zr0.5O2 with 1 X on cation sites and 1 anion vacancy, in a cell of 32 formula units, as a (001) film at -3% strain: the element X changes", "Hf0.5Zr0.5O2 with 1 Ca on cation sites and 1 anion vacancy, in a cell of 32 formula units, as a (001) film: the strain changes", "Fluorite oxides with 1 Ca on cation sites and 1 anion vacancy, in a cell of 32 formula units, as a (001) film at -3% strain: the host changes"], "method": "Plane-wave PAW DFT in our DFT code, with static nuclei, in a neutral periodic cell of 32 formula units, Zr16Hf15CaO63. Structures were searched with the learned potential PET-MAD, which also proposed the steps, and relaxed on r²SCAN+rVV10's forces at the k-point (¼, ¼, ¼). Values in r²SCAN, PBEsol and LDA are each relaxed again in that functional, on its own lattice, and HSE06's are single points on the r²SCAN+rVV10 structures. Energies, gaps and charges are taken on four k-points that include Γ, after a search for lower electronic states, which also tries spin in the main method, and in the others if the gap is narrow. A gap is between the last filled and the first empty level there, a defect's included. The smooth cutoff is centred at 570 eV, or 510 eV in HSE06. The film is a bulk cell with no surfaces, whose plane is held at this strain from the same composition's stress-free polar phase (positive is tensile). It can stretch and shear out of that plane. The polar phase's long axis is a, its polar and spacer layers alternate along b, and its polar axis is c. Space groups are those of the pure oxides. The starting state was tested for a plateau by relaxing its atoms further, towards 0.001 eV/Å, and then its cell if they moved, and any fall of over 0.5 meV per formula unit was kept. The reversed states and any minimum on a route weren't tested so. The cations are in one fixed quasi-random arrangement. Coordinations are Hoppe's effective ones, with their weighted bond lengths. The dopants' and vacancies' sites aren't searched again in the reversed state, so it can differ in energy. Uniform reversal is a climbing elastic band on which the rows of anions along c are held in step, as is the ions' net shift along a and b. The atoms are otherwise free. A barrier is its top over the starting state. That top wasn't tested for a second unstable direction, so a lower way may lie beside it. The polarisation is half the charge that a reversal moves along c, by Berry phases. Those phases, and the images' and the reversed state's energies, are at (¼, ¼, ¼). The steepest slope is the field along c at which the band's own path would run downhill throughout. Nothing is relaxed in a field, so it only estimates the intrinsic coercive field. Real films switch by nuclei and moving walls, at lower fields. The free path holds no atoms, and its barrier depends on the cell's size. It was searched with PET-MAD, on which its way between the saddles rests. The other methods have only the saddle that is highest in the main one.", "known_errors": ["The checks against measurements give mean differences, for r²SCAN+rVV10 unless another method is named. Our marks were set beforehand. A value's is in brackets, and changes between compositions or stresses have to be within 50% of their size, with 80% going the right way.", "The polarisation by the tetragonal route, against spontaneous ones inferred from Y-doped HfO2 films: 12% off on 3 values (mark 20%). This met our marks.", "That polarisation, against √3 times the remanent one of (111) HfO2 films with Ce, Y or Zr: 2.1 times as large on 5 values (mark 20%); the changes are 46% off; 2 of 2 go the right way. This missed our marks. A remanent value counts only the part of a film that is polar and switches.", "The steepest slope of a uniform reversal's energy against its polarisation, on the route where it's least, against the coercive fields along c of (111) HfO2 films with Ce, Y or Zr: 7.7 times as large on 5 values (mark 50%). This missed our marks. Films switch by nuclei and moving walls.", "Barriers have no measured values. Other dopants weren't checked, nor the effects of vacancies or strain.", "VASP's r²SCAN+rVV10 differs by 4% on 22 barriers (of 74 meV per formula unit on average).", "In undoped crystals, on 24 barriers (of 106 meV per formula unit on average), the differences from the RPA are 5% for r²SCAN+rVV10, 7% for r²SCAN, 5% for PBEsol, 9% for LDA and 12% for HSE06.", "The free path is searched twice, the second time harder, and the lower sound one is kept. ", "Our DFT code warns that the Berry phases' mesh is coarse, but 2×2×4 k-points changed 15 polarisations by 0.3% at most.", "Another quasi-random arrangement of the dopants changed 48 uniform barriers by 11% on average, and 37 meV per formula unit at most."], "doubts": ["Some of these results are doubtful; see the notes after them."], "starting_state": {"r²SCAN+rVV10": {"a_b_c_A": [5.095, 4.894, 5.191], "angles_deg": [89.8, 90.2, 90.0], "volume_per_cation_site_A3": 32.36, "by_element": {"Ca": {"coordination": 5.8, "bond_A": 2.267, "bader_charge_e": 1.57}, "Hf": {"coordination": 6.7, "bond_A": 2.105, "bader_charge_e": 2.72}, "Zr": {"coordination": 6.7, "bond_A": 2.119, "bader_charge_e": 2.68}, "O": {"coordination": 3.4, "bond_A": 2.112, "bader_charge_e": -1.35}}, "mean_anion_shifts_from_fluorite_A": {"tetragonal_along_a": 0.327, "polar_along_c": 0.294, "antipolar_along_c": 0.294}, "mean_stress_in_the_plane_GPa": -15.0}, "gap_eV": {"r²SCAN+rVV10": 4.04, "HSE06": 5.18}}, "uniform_reversal": {"by the tetragonal structure": {"motion": "The threefold oxygens go back through their fluorite sites, and the same layers end polar.", "barrier_meV_per_formula_unit": {"r²SCAN+rVV10": 53.3, "r²SCAN": 53.6, "PBEsol": 48.8, "LDA": 42.5, "HSE06": 48.4}, "polarisation_uC_per_cm2": {"r²SCAN+rVV10": 57.3, "r²SCAN": 56.3, "PBEsol": 57.7, "LDA": 58.0}, "steepest_slope_as_a_field_there_and_back_MV_per_cm": {"r²SCAN+rVV10": [10.9, 8.5], "r²SCAN": [11.0, 8.6], "PBEsol": [10.0, 7.9], "LDA": [9.4, 8.2]}, "reversed_state's_energy_meV_per_formula_unit": {"r²SCAN+rVV10": 24.3, "r²SCAN": 23.4, "PBEsol": 22.1, "LDA": 22.4}, "r²SCAN+rVV10": {"tetragonal_minimum": "yes", "anions'_mean_travel_against_the_cations_A": 0.567, "effective_charge_of_an_anion_over_that_travel_e": -2.07, "images": {"charge_switched_uC_per_cm2": [0.0, 7.1, 14.4, 22.0, 29.9, 42.7, 56.0, 69.6, 80.5, 89.2, 99.4, 107.4, 114.6], "energy_meV_per_formula_unit": [0.0, 7.0, 22.5, 36.4, 41.5, 32.5, 21.7, 32.8, 48.0, 53.0, 44.1, 30.6, 24.3], "largest_force_left_eV_per_A": 0.03}}, "top": {"r²SCAN+rVV10": {"a_b_c_A": [5.095, 4.894, 5.179], "angles_deg": [90.8, 90.1, 90.0], "volume_per_cation_site_A3": 32.28, "by_element": {"Ca": {"coordination": 6.6, "bond_A": 2.268, "bader_charge_e": 1.57}, "Hf": {"coordination": 6.5, "bond_A": 2.101, "bader_charge_e": 2.72}, "Zr": {"coordination": 6.7, "bond_A": 2.125, "bader_charge_e": 2.69}, "O": {"coordination": 3.4, "bond_A": 2.116, "bader_charge_e": -1.36}}, "mean_anion_shifts_from_fluorite_A": {"tetragonal_along_a": 0.26, "polar_along_c": -0.137, "antipolar_along_c": -0.109}, "mean_stress_in_the_plane_GPa": -15.9}, "gap_eV": {"r²SCAN+rVV10": 4.32, "HSE06": 5.46}}}, "with the layers changing roles": {"motion": "The spacer layers turn polar as the polar ones turn into spacers. Halfway is the Pbcn structure, or the tetragonal one where the antipolar shift vanishes.", "barrier_meV_per_formula_unit": {"r²SCAN+rVV10": 62.9, "r²SCAN": 62.4, "PBEsol": 58.0, "LDA": 53.5, "HSE06": 57.5}, "polarisation_uC_per_cm2": {"r²SCAN+rVV10": 58.2, "r²SCAN": 56.9, "PBEsol": 58.2, "LDA": 58.9}, "steepest_slope_as_a_field_there_and_back_MV_per_cm": {"r²SCAN+rVV10": [11.1, 10.6], "r²SCAN": [11.0, 10.5], "PBEsol": [10.2, 9.7], "LDA": [11.1, 8.7]}, "reversed_state's_energy_meV_per_formula_unit": {"r²SCAN+rVV10": 26.5, "r²SCAN": 25.8, "PBEsol": 25.9, "LDA": 27.6}, "antipolar_shift_near_halfway_A": {"r²SCAN+rVV10": 0.01, "r²SCAN": 0.01, "PBEsol": 0.01, "LDA": 0.01}, "r²SCAN+rVV10": {"anions'_mean_travel_against_the_cations_A": 0.576, "effective_charge_of_an_anion_over_that_travel_e": -2.07, "images": {"charge_switched_uC_per_cm2": [0.0, 8.7, 17.1, 26.6, 36.3, 46.3, 57.1, 67.9, 79.3, 89.9, 99.6, 108.0, 116.4], "energy_meV_per_formula_unit": [0.0, 10.0, 28.5, 42.4, 42.2, 33.2, 26.5, 34.7, 53.5, 62.7, 53.7, 36.2, 26.5], "largest_force_left_eV_per_A": 0.04}}, "top": {"r²SCAN+rVV10": {"a_b_c_A": [5.095, 4.894, 5.183], "angles_deg": [90.3, 89.7, 90.0], "volume_per_cation_site_A3": 32.31, "by_element": {"Ca": {"coordination": 6.7, "bond_A": 2.286, "bader_charge_e": 1.57}, "Hf": {"coordination": 6.5, "bond_A": 2.101, "bader_charge_e": 2.72}, "Zr": {"coordination": 6.6, "bond_A": 2.12, "bader_charge_e": 2.69}, "O": {"coordination": 3.3, "bond_A": 2.114, "bader_charge_e": -1.36}}, "mean_anion_shifts_from_fluorite_A": {"tetragonal_along_a": 0.264, "polar_along_c": -0.139, "antipolar_along_c": 0.123}, "mean_stress_in_the_plane_GPa": -16.1}, "gap_eV": {"r²SCAN+rVV10": 4.23, "HSE06": 5.36}}}, "across the cation planes": {"motion": "The threefold oxygens go on through a plane of cations, by the Pbcm structure. That moves charge the opposite way to the other two routes.", "barrier_meV_per_formula_unit": {"r²SCAN+rVV10": 114.6, "r²SCAN": 122.6, "PBEsol": 115.6, "LDA": 117.9, "HSE06": 135.5}, "polarisation_uC_per_cm2": {"r²SCAN+rVV10": 64.4, "r²SCAN": 65.0, "PBEsol": 64.6, "LDA": 66.0}, "steepest_slope_as_a_field_there_and_back_MV_per_cm": {"r²SCAN+rVV10": [17.4, 19.1], "r²SCAN": [18.2, 19.6], "PBEsol": [18.1, 19.9], "LDA": [18.9, 21.1]}, "reversed_state's_energy_meV_per_formula_unit": {"r²SCAN+rVV10": 1.0, "r²SCAN": 1.0, "PBEsol": 0.8, "LDA": 0.8}, "r²SCAN+rVV10": {"anions'_mean_travel_against_the_cations_A": 0.686, "effective_charge_of_an_anion_over_that_travel_e": -1.93, "images": {"charge_switched_uC_per_cm2": [0.0, 11.2, 26.8, 44.0, 53.7, 68.0, 81.8, 97.0, 110.6, 121.2, 128.8], "energy_meV_per_formula_unit": [0.0, 16.3, 69.1, 100.4, 87.4, 95.5, 114.9, 89.7, 39.4, 9.1, 1.0], "largest_force_left_eV_per_A": 0.03}}, "top": {"r²SCAN+rVV10": {"a_b_c_A": [5.095, 4.894, 5.183], "angles_deg": [90.0, 89.8, 90.0], "volume_per_cation_site_A3": 32.31, "by_element": {"Ca": {"coordination": 5.8, "bond_A": 2.281, "bader_charge_e": 1.57}, "Hf": {"coordination": 6.2, "bond_A": 2.092, "bader_charge_e": 2.7}, "Zr": {"coordination": 6.1, "bond_A": 2.11, "bader_charge_e": 2.67}, "O": {"coordination": 3.1, "bond_A": 2.095, "bader_charge_e": -1.35}}, "mean_anion_shifts_from_fluorite_A": {"tetragonal_along_a": 0.381, "polar_along_c": 0.727, "antipolar_along_c": 0.716}, "mean_stress_in_the_plane_GPa": -10.1}, "gap_eV": {"r²SCAN+rVV10": 3.78, "HSE06": 4.92}}}}, "easiest_uniform_route": {"r²SCAN+rVV10": "by the tetragonal structure", "r²SCAN": "by the tetragonal structure", "PBEsol": "by the tetragonal structure", "LDA": "by the tetragonal structure", "HSE06": "by the tetragonal structure"}, "lowest_free_path_found": {"search": "PET-MAD relaxed 14 paths, towards 3 reversed states. The one that was kept, by its r²SCAN+rVV10 top, began as the route across the cation planes, taken by single rows of oxygen. It has 5 high summits in PET-MAD, of which r²SCAN+rVV10 refined 1.", "barrier_meV_per_formula_unit": {"r²SCAN+rVV10": 26.1, "r²SCAN": 24.8, "PBEsol": 23.5, "LDA": 28.3, "HSE06": 27.1}, "PET-MAD": {"deepest_well_on_the_way_under_both_polar_states_meV_per_formula_unit": 35}, "r²SCAN+rVV10": {"barrier_eV_per_cell": 0.84, "barrier_over_the_lowest_uniform_one": 0.49, "rows_of_oxygen_at_the_top": {"under a fifth of the way": 0, "on their way": 4, "over four fifths of the way": 4}}, "top": {"r²SCAN+rVV10": {"a_b_c_A": [5.095, 4.894, 5.228], "angles_deg": [92.4, 89.8, 90.0], "volume_per_cation_site_A3": 32.56, "by_element": {"Ca": {"coordination": 5.7, "bond_A": 2.271, "bader_charge_e": 1.57}, "Hf": {"coordination": 6.4, "bond_A": 2.094, "bader_charge_e": 2.71}, "Zr": {"coordination": 6.6, "bond_A": 2.119, "bader_charge_e": 2.68}, "O": {"coordination": 3.3, "bond_A": 2.106, "bader_charge_e": -1.35}}, "mean_anion_shifts_from_fluorite_A": {"tetragonal_along_a": 0.311, "polar_along_c": 0.855, "antipolar_along_c": 0.846}, "mean_stress_in_the_plane_GPa": -13.7}, "gap_eV": {"r²SCAN+rVV10": 4.17, "HSE06": 5.33}}}, "changes": {"from": "Hf0.5Zr0.5O2 with Ca on 3.12% of the cation sites and compensating vacancies on 1.56% of the O sites, as a (001) film at 0% biaxial strain", "the barrier to uniform reversal by the tetragonal structure, in meV per formula unit": {"r²SCAN+rVV10": 3.7, "r²SCAN": 3.9, "PBEsol": 0.8, "LDA": -2.8, "HSE06": 0.9, "methods_agree_on_the_sign": "no"}, "the barrier to uniform reversal with the layers changing roles, in meV per formula unit": {"r²SCAN+rVV10": 7.7, "PBEsol": 4.7, "LDA": 1.1, "HSE06": 5.0, "methods_agree_on_the_sign": "too close to tell among these, but there is no value in r²SCAN", "note": "The other case's record lists a doubt on this."}, "the barrier to uniform reversal across the cation planes, in meV per formula unit": {"r²SCAN+rVV10": -37.7, "r²SCAN": -41.6, "PBEsol": -39.0, "LDA": -34.3, "HSE06": -45.9, "methods_agree_on_the_sign": "yes"}, "the barrier on the lowest free path found, in meV per formula unit": {"r²SCAN+rVV10": -11.2, "r²SCAN": -12.0, "PBEsol": -9.9, "LDA": -8.0, "HSE06": -11.4, "methods_agree_on_the_sign": "yes"}, "the polarisation that reverses by the tetragonal structure, in μC/cm²": {"r²SCAN+rVV10": 8.4, "r²SCAN": 9.1, "PBEsol": 8.1, "LDA": 6.7, "methods_agree_on_the_sign": "yes"}, "the polarisation that reverses across the cation planes, in μC/cm²": {"r²SCAN+rVV10": -1.6, "r²SCAN": -2.1, "PBEsol": -1.1, "LDA": 0.2, "methods_agree_on_the_sign": "too close to tell"}}, "r²SCAN+rVV10_structure_at_the_top_by_the_tetragonal_structure": {"cell_A": [[10.191, 0.0, 0.0], [0.0, 9.787, 0.0], [-0.017, -0.143, 10.356]], "fractional_positions": {"Ca": "0.9962 0.0050 0.0258", "Hf": "0.9932 0.0069 0.5294; 0.0089 0.2449 0.7780; 0.9939 0.4974 0.5209; 0.0099 0.7498 0.2799; 0.2393 0.2461 0.5295; 0.2439 0.7487 0.5286; 0.5067 0.2464 0.2784; 0.5101 0.2529 0.7790; 0.4881 0.5103 0.0346; 0.4918 0.5082 0.5288; 0.5112 0.7450 0.2840; 0.7435 0.0146 0.7649; 0.7412 0.2401 0.0273; 0.7420 0.2503 0.5226; 0.7380 0.7431 0.0371", "Zr": "0.0094 0.2402 0.2758; 0.9913 0.5082 0.0278; 0.0165 0.7371 0.7636; 0.2530 0.0007 0.2723; 0.2591 0.0106 0.7812; 0.2382 0.2477 0.0278; 0.2567 0.5072 0.2798; 0.2644 0.5087 0.7825; 0.2343 0.7502 0.0302; 0.4912 0.0085 0.0296; 0.4880 0.0088 0.5255; 0.5176 0.7492 0.7813; 0.7579 0.0045 0.2738; 0.7583 0.5026 0.2773; 0.7602 0.5065 0.7767; 0.7505 0.7514 0.5286", "O": "0.1433 0.1232 0.1535; 0.1067 0.1120 0.4001; 0.1398 0.1103 0.6454; 0.1165 0.1233 0.8905; 0.0814 0.3611 0.1277; 0.1608 0.3618 0.3822; 0.0832 0.3528 0.6250; 0.1650 0.3634 0.8755; 0.1379 0.6136 0.1480; 0.1083 0.6158 0.3995; 0.1443 0.6130 0.6491; 0.1137 0.6155 0.8975; 0.1020 0.8623 0.1482; 0.1628 0.8596 0.3834; 0.0921 0.8559 0.6211; 0.1412 0.8665 0.8781; 0.3895 0.1416 0.1512; 0.3566 0.1393 0.4009; 0.3885 0.1428 0.6527; 0.3627 0.1426 0.9020; 0.3332 0.4011 0.1224; 0.4138 0.3973 0.3734; 0.3349 0.3989 0.6220; 0.4189 0.4005 0.8763; 0.3871 0.6448 0.1542; 0.3608 0.6392 0.4019; 0.3969 0.6428 0.6520; 0.3637 0.6440 0.9040; 0.3390 0.9000 0.1170; 0.4110 0.8942 0.3737; 0.3406 0.8961 0.6251; 0.4133 0.8965 0.8724; 0.6376 0.1107 0.1452; 0.6068 0.1147 0.3944; 0.6366 0.1264 0.6424; 0.6055 0.1148 0.8936; 0.5830 0.3548 0.1249; 0.6597 0.3595 0.3785; 0.5883 0.3696 0.6328; 0.6713 0.3543 0.8739; 0.6354 0.6116 0.1547; 0.6110 0.6155 0.4039; 0.6467 0.6248 0.6513; 0.6133 0.6134 0.9043; 0.5858 0.8565 0.1306; 0.6605 0.8606 0.3837; 0.5995 0.8760 0.6380; 0.6818 0.8632 0.8837; 0.8779 0.1466 0.1578; 0.8586 0.1292 0.4053; 0.8863 0.1344 0.6486; 0.8574 0.1251 0.8922; 0.8291 0.4015 0.1124; 0.9079 0.3858 0.3746; 0.8363 0.3925 0.6224; 0.9173 0.4009 0.8690; 0.8890 0.6370 0.1548; 0.8589 0.6303 0.4030; 0.8963 0.6269 0.6458; 0.8666 0.6614 0.8983; 0.8403 0.8855 0.1314; 0.9057 0.8823 0.3918; 0.8557 0.8791 0.6602"}}, "notes_on_the_results": {"doubts": ["In PET-MAD the free path passes through a structure 35 meV per formula unit below both polar states. The barrier that is given counts from the start, and the climb out of that structure is larger."]}, "run_times": ["tighter r²SCAN+rVV10 relaxations of the phases in our DFT code, 6 runs (95 atoms): 55 to 121 s each on 8 vCPUs (AMD EPYC, Intel Xeon).", "one route's r²SCAN+rVV10 relaxations and elastic bands in our DFT code, with starts and steps from PET-MAD, 3 runs (95 atoms): 1,267 to 1,731 s each on 8 vCPUs (Intel Xeon).", "a search for paths with PET-MAD, and its r²SCAN+rVV10 saddles in our DFT code, 2 runs (95 atoms): 1,708 to 2,549 s each on 16 vCPUs (Intel Xeon).", "r²SCAN+rVV10 single points in our DFT code, with a search for lower electronic states and Bader charges (95 atoms): 2,133 s on 8 vCPUs (AMD EPYC 9755).", "the phases, bands and saddle relaxed again in r²SCAN, in our DFT code, with steps from PET-MAD (95 atoms): 1,358 s on 8 vCPUs (AMD EPYC).", "tighter r²SCAN relaxations of the phases in our DFT code (95 atoms): 436 s on 8 vCPUs (Intel Xeon).", "r²SCAN single points in our DFT code, with a search for lower electronic states (95 atoms): 1,301 s on 8 vCPUs (Intel Xeon).", "the phases, bands and saddle relaxed again in PBEsol, in our DFT code, with steps from PET-MAD (95 atoms): 3,732 s on 8 vCPUs (Intel Xeon).", "tighter PBEsol relaxations of the phases in our DFT code (95 atoms): 184 s on 8 vCPUs (AMD EPYC).", "PBEsol single points in our DFT code, with a search for lower electronic states (95 atoms): 678 s on 8 vCPUs (Intel Xeon).", "the phases, bands and saddle relaxed again in LDA, in our DFT code, with steps from PET-MAD (95 atoms): 1,747 s on 8 vCPUs (AMD EPYC).", "tighter LDA relaxations of the phases in our DFT code (95 atoms): 291 s on 8 vCPUs (Intel Xeon).", "LDA single points in our DFT code, with a search for lower electronic states (95 atoms): 328 s on 8 vCPUs (Intel Xeon).", "HSE06 single points in our DFT code, with a search for lower electronic states (95 atoms): 6,651 s on 16 vCPUs (Intel Xeon).", "r²SCAN+rVV10 single points in our DFT code, with a search for lower electronic states and Berry phases (95 atoms): 3,087 s on 8 vCPUs (AMD EPYC 9755).", "r²SCAN single points in our DFT code, with a search for lower electronic states and Berry phases (95 atoms): 7,773 s on 8 vCPUs (Intel Xeon).", "PBEsol single points in our DFT code, with a search for lower electronic states and Berry phases (95 atoms): 597 s on 8 vCPUs (AMD EPYC).", "LDA single points in our DFT code, with a search for lower electronic states and Berry phases (95 atoms): 333 s on 8 vCPUs (AMD EPYC)."]}